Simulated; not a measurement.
{"formula": "VI3", "space_group": "C2/c", "property": "Bader charges", "method": {"name": "r²SCAN+U+rVV10 (U = 1 eV on V), with Bader's analysis of the density", "program": "our DFT code", "known_error": "In our tests on over 100 crystals, our DFT code's and VASP's mean charges of an element differed by 0.01 e in the median, and by about 0.3 e at most, in perchlorates, where our DFT code's match a calculation with all the electrons."}, "notes": ["A Bader charge is not an oxidation state: in a salt it's usually smaller, and in an alloy it also counts how the atoms share the space.", "Our own script averages the atoms' charges, and gives any maximum of the density on a bond between two like atoms of a non-metal or metalloid to those atoms.", "The values leave out spin–orbit coupling.", "The remaining notes are on the crystal's structure and ground state.", "In our tests on five chlorides and bromides, the gap in r²SCAN with a U was up to 1.5 eV too narrow.", "With spin–orbit coupling a gap in r²SCAN+U+rVV10 is usually too narrow, so it needn't be nearer the real one than the gap without.", "r²SCAN+U+rVV10 can choose the wrong magnetic order, or give one to a crystal that really has none.", "With a U, an order of the d orbitals can distort a crystal far more than it really does."], "caution": "The crystal's structure or ground state is in some doubt; see the notes after the results.", "values": {"mean_charges_e": {"V": 1.42, "I": -0.47}, "mean_basin_volumes_Å3": {"V": 11.4, "I": 44.1}}, "structure": {"cell": {"a": 12.26, "b": 7.047, "c": 6.656, "beta": 91.17}, "sites": [["V", "4a", 0, 0, 0], ["I", "4e", 0, 0.3135, 0.25], ["I", "8f", 0.1566, 0.1572, 0.7465]], "relaxed_in": "r²SCAN+U+rVV10 (U = 1 eV on V)", "starting_structure": "a calculated one from the Open Quantum Materials Database"}, "ground_state": {"method": "r²SCAN+U+rVV10", "program": "our DFT code", "energy_above_hull_meV_per_atom": 30, "magnetic_order": "antiferromagnetic"}, "notes_on_the_results": {"notes": ["The remaining notes are on the crystal's structure and ground state.", "The crystal's relaxation began in space group P-62m with 8 atoms in the primitive cell, and didn't keep that symmetry.", "The crystal lies 30 meV per atom above another structure of this formula, one built by analogy with a form of VCl₃, in space group P-1."]}, "run_times": {"this_property": ["Our DFT code, r²SCAN+U+rVV10 single point with Bader charges (16 atoms, 80 k-points, spin-polarised): 3.3 min on 16 vCPUs (Intel Xeon)."]}}